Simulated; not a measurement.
{"formula": "Ti3AlO", "space_group": "Cmcm", "property": "orbital make-up of the electronic states", "method": {"name": "r²SCAN, with Löwdin's projections of the states", "program": "our DFT code", "known_error": "In our tests on 61 crystals, our DFT code and VASP agreed within 0.05 eV on a centre and 1 point on a share nine times in ten, but another choice of orbitals often changes a share by 10 to 60% of itself, and typically moves a centre by 0.1 eV, or by 0.3 for an early metal's d and 0.7 for a metal's p."}, "notes": ["Our DFT code projects the states on free atoms' orbitals, made orthogonal by Löwdin's method, and our own script averages over energy, so counts and shares are approximate.", "A shell's centre is the mean energy of the middle 80% of its filled states, over all its element's atoms, and its marks are the means around their 10% and 90% points. Its count includes its share of the bonds, so a formally empty shell has one too.", "What a shell has below the lowest energy that is counted, as in the 2s bands of N, O and F, is left out, so its count can be short.", "Energies are from the Fermi level, and states are counted down to −12 eV. A shell may have gaps between its marks, so its centre is a mean and needn't be a level. Weight in a distant band can pull a mark far out, and the centre too.", "Densities of states are of both spins, and are converged to about 5%, except beside narrow peaks and in dips. Those at the Fermi level are averaged over about 0.1 eV, so beside a steep edge they take in its tail.", "The rest of the states lies in shells that aren't named, such as most elements' outer s, or in no orbital, as between the atoms. Most metals' empty p shells aren't projected on, so their neighbours' counts and shares take in part of that weight."], "structure": {"cell": {"a": 3.018, "b": 10.685, "c": 8.498}, "sites": [["Ti", "4c", 0, 0.0327, 0.25], ["Ti", "8f", 0, 0.3693, 0.0288], ["Al", "4c", 0, 0.7474, 0.25], ["O", "4a", 0, 0, 0]], "relaxed_in": "r²SCAN", "starting_structure": "a calculated one from the Open Quantum Materials Database"}, "values": {"filled_shells": {"Ti 3d": {"electrons_per_atom": 2.9, "centre_eV": -1.7, "lower_mark_eV": -6.1, "upper_mark_eV": -0.3}, "Al 3p": {"electrons_per_atom": 2.5, "centre_eV": -2.57, "lower_mark_eV": -5.3, "upper_mark_eV": -1.1}, "O 2p": {"electrons_per_atom": 4.9, "centre_eV": -7.62, "lower_mark_eV": -8.2, "upper_mark_eV": -6.5}}, "states_at_the_fermi_level_per_eV_per_atom": 0.57, "mean_states_per_eV_per_atom_in_ranges_from_the_fermi_level": {"−1.5 to 0 eV": 0.7, "−0.3 to 0 eV": 0.61, "0 to 0.3 eV": 0.5, "0 to 1.5 eV": 0.8}, "shares_at_the_fermi_level_percent": {"Ti 3d": 87, "Al 3p": 6, "O 2p": 1, "the rest": 6}, "states_at_the_fermi_level_per_eV_per_atom_of_its_element": {"Ti 3d": 0.82, "Al 3p": 0.16, "O 2p": 0.039}}, "ground_state": {"method": "r²SCAN", "program": "our DFT code", "energy_above_hull_meV_per_atom": 2, "magnetic_order": "none"}, "notes_on_the_results": {"notes": ["Within 1.5 eV of the Fermi level the density of states, per eV and atom and averaged over about 0.1 eV, is highest (1.14) at the upper end of that range. Within 1.5 eV of the Fermi level it is lowest (0.48) at +0.15 eV."]}, "run_times": {"this_property": ["Our DFT code, r²SCAN single point with density of states (10 atoms, 720 k-points, 4,232-point k-mesh for the density of states): 32 s on 16 vCPUs (AMD EPYC)."]}}